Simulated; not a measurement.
{"formula": "SiC", "space_group": "F-43m", "property": "point defect", "of": {"defect": "Sb on C's site"}, "method": {"name": "r²SCAN supercell at one k-point, searched from several starting structures in PBEsol, corrected for its size, and set against HSE06's band edges, with the energies of the states that are stable or nearly so from a larger supercell of 144 atoms", "program": "VASP 6.6.1, with our DFT code for the band edges and the permittivity, and pydefect 0.10.1 for the correction", "known_error": "This sort of defect wasn't checked systematically, but donors' levels deeper than 0.1 eV were 0.4 eV from measured ones on average, and anion vacancies' 0.6 eV; formation energies were 0.5 eV off for Schottky and Frenkel pairs, nearly all in halides, and a like calculation of neutral oxygen vacancies was 0.8 eV off; those tests had no larger supercell."}, "notes": ["Charges from +1 to −1 were calculated, in a supercell of 72 atoms whose images lie 9.7 Å apart. There, at one mean-value k-point, away from Γ, VASP relaxed nine defect structures with PBEsol, and then, with r²SCAN, the best at each charge that the defect held. A relaxation stops, often at its first step in the second functional, once it is predicted to gain under 4 meV more in the first or 8 meV in the second, and that gain is counted. One that runs out of steps may have up to 50 meV left. The size correction (after Kumagai and Oba) uses a static permittivity of 9.8.", "Only the nearest neighbours are listed, so longer bonds may be left out.", "The remaining notes are on the crystal's structure and ground state.", "The gap in r²SCAN is typically 20 to 30% too narrow, by our tests."], "caution": "Some of these results are doubtful; see the notes after them.", "values": {"host_band_gap_eV": 2.23, "stable_charges": [1, 0], "further_charges_may_be_stable": true, "transition_levels": [{"charges": "+1/0", "above_valence_band_eV": 2.19, "below_conduction_band_eV": 0.04, "kind": "shallow donor"}], "formation_energy_with_fermi_level_at_valence_band_top_eV": {"+1": 4.91, "0": 7.1}, "formation_energy_with_fermi_level_in_mid_gap_eV": 6.02, "growth_for_these_energies": {"favours_the_defect": "most", "chemical_potentials_from_elements_at_0_K_eV": {"Sb": 0.0, "C": -0.6}, "in_equilibrium_with": ["elemental Sb", "elemental Si"]}}, "structure": {"cell": {"a": 4.356}, "sites": [["Si", "4a", 0, 0, 0], ["C", "4c", 0.25, 0.25, 0.25]], "relaxed_in": "r²SCAN", "starting_structure": "a measured one from the Crystallography Open Database"}, "ground_state": {"method": "r²SCAN", "program": "our DFT code", "energy_above_hull_meV_per_atom": 0, "magnetic_order": "none"}, "notes_on_the_results": {"notes": ["Aligned by the mean electrostatic potential, HSE06's valence-band top lies 0.50 eV below r²SCAN's, and its conduction-band bottom 0.01 eV above r²SCAN's, whose gap is 1.72 eV with the supercell's settings. Unless it is said below, a deep level stays put while those edges move, so its depth changes by that edge's shift.", "With r²SCAN, VASP also relaxed the states that are stable or nearly so in a larger supercell, of 144 atoms whose images lie 12.7 Å apart, and corrected them likewise. That changed their energies by −0.13 eV at +1. The results include those changes, while the structures and any other state's energy are the first cell's. Counting from the valence-band top, the first cell alone gave (+1/0) shallow, about 0.042 eV from the conduction-band bottom by a hydrogen-like model. A still larger cell might move the formation energy by up to as much again, either way.", "The level (+1/0) is shallow: no deeper state of its electron was found by a search that began in PBEsol, and a hydrogen-like model with a calculated band mass of 0.29 free-electron masses binds it by roughly 0.042 eV.", "At a charge of +1, it has 4 Si at 2.31 Å, where C had 4 Si at 1.89 Å.", "At a charge of −1 the extra electrons spread widely from each of the search's usual starting structures that settled in PBEsol, whose conduction band lies too low. So three distorted starting structures were relaxed again at a k-point where that band lies 0.87 eV higher. None gave a settled structure with those electrons localised in the gap. A DX centre isn't ruled out.", "The supercell's shape and volume were held, and the strain around this Sb reaches its images, so the formation energies may be too high or too low.", "The functionals r²SCAN, HSE06 and DD-RSH-CAM agree that this defect can turn positive (a donor level), and that it is stable at a charge of +1 and 0. A level counts here however deep it is, and needn't dope the crystal. Further charges may be stable in each. The one level that can be compared is (+1/0): r²SCAN, HSE06 and DD-RSH-CAM make it shallow by the same hydrogen-like model, and differ by under 1% of the gap. These results aren't independent: each hybrid starts from r²SCAN's structures and spins and tries no other charge, and r²SCAN takes HSE06's band edges.", "Across a series of dopants on C's site in this crystal, r²SCAN, HSE06 and DD-RSH-CAM only partly agree on the trend of the levels that all three give as values. Among 7 dopants, 14 pairs of those levels have the same charges and lie at least 5% of the gap apart in some functional, and all three put 10 of these pairs in the same order. That leaves out any level that one of them doesn't settle, on which they may agree less. On whether a dopant can turn positive, negative, both or neither anywhere in the gap, they agree for 7 of the 7 whose stable charges all three give."]}, "run_times": {"this_property": ["Our DFT code, r²SCAN single point (2 atoms, 432 k-points): 3 s on 4 vCPUs (AMD EPYC).", "Our DFT code, HSE06 single point with band energies (2 atoms, 432 k-points, bands at 1 k-point): 4 s on 16 vCPUs (AMD EPYC).", "Our DFT code, r²SCAN single point with band energies (2 atoms, 10×10×10 k-mesh, bands at 4 k-points): 3 s on 4 vCPUs (AMD EPYC).", "Our DFT code, r²SCAN DFPT Γ-point phonons, permittivity and Born charges with their ground state (2 atoms, 432 k-points, further k-points of its own for the field's response): 5 s on 4 vCPUs (AMD EPYC).", "pydefect, finite-size charge corrections, 9 runs: 2 to 3 s each on 4 vCPUs (AMD EPYC), summing to 21 s.", "Its runs, timed or not, include those on the perfect crystal, and any on an element, but not those behind its hull of competing phases."]}}